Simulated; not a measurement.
{"material": "Pb(111) on Ta₂C(01−12) (anti-CdI₂ structure)", "family": "metal films on conducting carbides and nitrides", "design": {"metal": "Pb(111)", "substrate": "Ta2C(01-12)"}, "interface": "Pb(111) on Ta₂C(01−12) (anti-CdI₂ structure)", "metal_structure": "fcc", "model": "A clean film on a clean face, at 0 K. It is strained to a common cell with at least six of its atoms to a layer, and never to a smaller one or a multiple of that, even where the two lattices match, so it usually meets the face at many different sites. The work of adhesion is the work to part them, or twice the metal's surface energy if that is less. The contact angle follows from it by the Young–Dupré equation.", "method": "r²SCAN+rVV10 with PAW at 450 eV, in the DFT code. The learned potential PET-MAD searched for the face's reconstruction and the film's placing, and DFT relaxed the lowest that it found, with the ceramic's lower half held and the film's outer layers rigid. There is no dipole correction. Each material's crystal and surface energy, and an insulator's band edges, were calculated once beforehand, and aren't among this design's timed runs.", "check_against_measurements": {"summary": "The work of adhesion was compared with published wetting, mostly read at second hand (Samsonov 1980, Xiao 1996, Nicholas 1998, Frage 2002, and others). Nearly all is of liquid drops, whose works were divided by 0.78, the median ratio of the liquids' measured tensions to the calculated surface energies. Only six pairs on these crystals were scored, too few for a verdict. Changes between Ag, Cu, Co and Ni on TiN were 0.89 J/m² off, against 1.68 for predicting none. The one change of substrate was 2.7 J/m² off, against a single doubtful angle for Co on ZrN, so the least change is supported only for a change of metal. On TiN and TiC, Ag, Cu, Co and Sn came out 0.5 to 1.2 J/m² too high. Pairs that reacted in the laboratory or were disputed were left out, though some are allowed here, such as Co on TiC. The angle was not scored, and the height is unchecked. Those six are all on the rock salt structure. Two that were found later, Cu on Mo₂C and Ag on Ti₂SnC, were missed by 0.1 and 0.2 J/m². The second was calculated to wet fully, so its value is just twice silver's surface energy. The other structures are unchecked, as are films of Sb, Bi and compounds.", "properties": {"work of adhesion": {"bar": "missed, with an error in a change of 1.30 J/m² where at most 0.45 was allowed, on 4 independent changes where 8 were needed", "least_change_taken_as_resolved": "1.5 J/m²"}}}, "caution": "Some of these results are doubtful; see the notes after them.", "work_of_adhesion_J_per_m2": 0.93, "work_to_part_J_per_m2": 2.31, "work_to_part_before_sides_relax_J_per_m2": 2.88, "work_to_part_by_PET_MAD_J_per_m2": 1.95, "given_back_as_sides_relax_J_per_m2": {"film": 0.44, "ceramic": 0.13}, "contact_angle_degrees": 0, "metal_surface_energy_J_per_m2": 0.47, "ceramic_surface_energy_mean_of_both_faces_J_per_m2": 3.46, "first_layer_above_highest_ceramic_atom_angstrom": 1.97, "first_layer_to_nearest_ceramic_atom": {"Pb–Ta": {"least_angstrom": 3.02, "mean_angstrom": 3.12, "film_atoms": 11, "film_atoms_near_the_least": 11, "near_means_within_angstrom": 0.35}, "Pb–C": {"least_angstrom": 2.6, "mean_angstrom": 3.4, "film_atoms": 11, "film_atoms_near_the_least": 2, "near_means_within_angstrom": 0.35}}, "in_the_top_angstrom_of_a_cell_of_the_bare_face": "2 Ta and 1 C", "area_angstrom2": 113.2, "film_principal_strains": [0.0341, -0.0638], "angle_as_laid_between_film_shortest_in_plane_bond_and_face_shortest_repeat_degrees": 11.1, "k_mesh": [3, 2, 1], "crystals": ["Ta₂C is indexed in P-3m1, with a = 3.103 Å, c = 4.933 Å, as DFT relaxed it. It started from the Crystallography Open Database's entry 8101059, which PET-MAD relaxed first."], "structure_relaxed_by_PET_MAD": {"cell_angstrom": [[-6.206, 7.295, 0.0], [-9.308, -7.295, 0.0], [0.0, 0.0, 30.209]], "elements": ["Ta", "Ta", "Ta", "Ta", "Ta", "C", "C", "C", "C", "C", "Ta", "Ta", "Ta", "Ta", "Ta", "Ta", "Ta", "Ta", "Ta", "Ta", "C", "C", "C", "C", "C", "Ta", "Ta", "Ta", "Ta", "Ta", "Ta", "Ta", "Ta", "Ta", "Ta", "C", "C", "C", "C", "C", "Ta", "Ta", "Ta", "Ta", "Ta", "Ta", "Ta", "Ta", "Ta", "Ta", "C", "C", "C", "C", "C", "Ta", "Ta", "Ta", "Ta", "Ta", "Ta", "Ta", "Ta", "Ta", "Ta", "C", "C", "C", "C", "C", "Ta", "Ta", "Ta", "Ta", "Ta", "Pb", "Pb", "Pb", "Pb", "Pb", "Pb", "Pb", "Pb", "Pb", "Pb", "Pb", "Pb", "Pb", "Pb", "Pb", "Pb", "Pb", "Pb", "Pb", "Pb", "Pb", "Pb", "Pb", "Pb", "Pb", "Pb", "Pb", "Pb", "Pb", "Pb", "Pb", "Pb", "Pb", "Pb", "Pb", "Pb", "Pb", "Pb", "Pb", "Pb", "Pb", "Pb", "Pb", "Pb"], "positions_angstrom": [[-4.653, -1.872, 5.5], [-7.756, 5.422, 5.5], [-4.653, 5.422, 5.5], [-10.859, -1.872, 5.5], [-7.756, -1.872, 5.5], [-6.204, -3.366, 5.597], [-9.307, 3.929, 5.597], [-6.204, 3.929, 5.597], [-12.41, -3.366, 5.597], [-9.307, -3.366, 5.597], [-10.858, 2.494, 6.101], [-7.756, 2.494, 6.101], [-4.653, 2.494, 6.101], [-10.858, -4.801, 6.101], [-7.756, -4.801, 6.101], [-12.411, 0.162, 7.158], [-9.308, 0.162, 7.158], [-6.205, 0.162, 7.158], [-3.102, 0.162, 7.158], [-9.308, -7.133, 7.158], [-4.653, -1.349, 7.527], [-7.756, 5.945, 7.527], [-13.962, -1.349, 7.527], [-10.859, -1.349, 7.527], [-7.756, -1.349, 7.527], [-6.205, -2.846, 7.847], [-9.308, 4.449, 7.847], [-6.205, 4.449, 7.847], [-12.41, -2.846, 7.847], [-9.308, -2.846, 7.847], [-10.86, 2.131, 8.99], [-7.757, 2.131, 8.99], [-4.654, 2.131, 8.99], [-10.86, -5.164, 8.99], [-7.757, -5.164, 8.99], [-12.411, 0.624, 9.308], [-9.308, 0.624, 9.308], [-6.206, 0.624, 9.308], [-3.103, 0.624, 9.308], [-9.308, -6.671, 9.308], [-4.655, -0.878, 9.652], [-1.551, -0.875, 9.651], [-13.961, -0.873, 9.651], [-10.858, -0.873, 9.646], [-7.758, -0.874, 9.65], [-6.2, -3.192, 10.802], [-9.309, 4.108, 10.803], [-6.207, 4.105, 10.798], [-12.413, -3.196, 10.782], [-9.303, -3.198, 10.791], [-10.853, 2.62, 11.174], [-7.758, 2.616, 11.152], [-4.655, 2.616, 11.147], [-10.856, -4.682, 11.145], [-7.754, -4.683, 11.149], [-12.407, 1.11, 11.452], [-9.307, 1.106, 11.465], [-6.206, 1.103, 11.452], [-3.106, 1.102, 11.447], [-9.31, -6.193, 11.472], [-4.654, -1.232, 12.656], [-7.755, 6.081, 12.631], [-13.958, -1.212, 12.624], [-10.854, -1.233, 12.579], [-7.738, -1.222, 12.616], [-6.201, -2.65, 12.991], [-9.302, 4.653, 12.993], [-6.204, 4.646, 12.968], [-12.408, -2.635, 12.958], [-9.296, -2.649, 12.966], [-10.851, 3.194, 13.251], [-7.77, 3.192, 13.227], [-4.634, 3.19, 13.219], [-10.872, -4.096, 13.215], [-7.739, -4.113, 13.227], [-15.424, -2.307, 15.578], [-20.09, -1.469, 16.213], [-21.991, -4.033, 16.146], [-15.488, 0.878, 14.727], [-21.74, 0.823, 14.569], [-24.836, 0.663, 14.568], [-24.903, -2.517, 15.671], [-18.559, 0.741, 14.5], [-18.12, -4.02, 16.218], [-27.908, 0.607, 14.532], [-18.679, 3.506, 16.064], [-14.505, -1.456, 18.889], [-17.847, -0.92, 18.74], [-19.739, -3.643, 19.128], [-21.838, -6.152, 18.639], [-19.075, 2.187, 18.928], [-21.464, -0.285, 18.887], [-23.387, -3.014, 19.04], [-15.833, 1.608, 17.955], [-22.411, 2.975, 18.953], [-24.688, 0.527, 18.334], [-26.635, -2.191, 18.939], [-12.379, -1.026, 21.848], [-15.764, -0.363, 21.848], [-17.739, -3.016, 21.848], [-19.713, -5.668, 21.848], [-17.175, 2.953, 21.848], [-19.149, 0.3, 21.848], [-21.124, -2.352, 21.848], [-23.098, -5.005, 21.848], [-20.56, 3.616, 21.848], [-22.534, 0.963, 21.848], [-24.509, -1.689, 21.848], [-15.952, -2.352, 24.709], [-19.337, -1.689, 24.709], [-21.312, -4.342, 24.709], [-13.978, 0.3, 24.709], [-20.748, 1.627, 24.709], [-22.722, -1.026, 24.709], [-24.697, -3.679, 24.709], [-17.363, 0.964, 24.709], [-17.927, -5.005, 24.709], [-26.107, -0.363, 24.709], [-18.773, 4.279, 24.709]]}, "structure_relaxed_by_DFT": {"cell_angstrom": [[-6.206, 7.295, 0.0], [-9.308, -7.295, 0.0], [0.0, 0.0, 30.209]], "elements": ["Ta", "Ta", "Ta", "Ta", "Ta", "C", "C", "C", "C", "C", "Ta", "Ta", "Ta", "Ta", "Ta", "Ta", "Ta", "Ta", "Ta", "Ta", "C", "C", "C", "C", "C", "Ta", "Ta", "Ta", "Ta", "Ta", "Ta", "Ta", "Ta", "Ta", "Ta", "C", "C", "C", "C", "C", "Ta", "Ta", "Ta", "Ta", "Ta", "Ta", "Ta", "Ta", "Ta", "Ta", "C", "C", "C", "C", "C", "Ta", "Ta", "Ta", "Ta", "Ta", "Ta", "Ta", "Ta", "Ta", "Ta", "C", "C", "C", "C", "C", "Ta", "Ta", "Ta", "Ta", "Ta", "Pb", "Pb", "Pb", "Pb", "Pb", "Pb", "Pb", "Pb", "Pb", "Pb", "Pb", "Pb", "Pb", "Pb", "Pb", "Pb", "Pb", "Pb", "Pb", "Pb", "Pb", "Pb", "Pb", "Pb", "Pb", "Pb", "Pb", "Pb", "Pb", "Pb", "Pb", "Pb", "Pb", "Pb", "Pb", "Pb", "Pb", "Pb", "Pb", "Pb", "Pb", "Pb", "Pb", "Pb"], "positions_angstrom": [[-4.653, -1.872, 5.5], [-7.756, 5.422, 5.5], [-4.653, 5.422, 5.5], [-10.859, -1.872, 5.5], [-7.756, -1.872, 5.5], [-6.204, -3.366, 5.597], [-9.307, 3.929, 5.597], [-6.204, 3.929, 5.597], [-12.41, -3.366, 5.597], [-9.307, -3.366, 5.597], [-10.858, 2.494, 6.101], [-7.756, 2.494, 6.101], [-4.653, 2.494, 6.101], [-10.858, -4.801, 6.101], [-7.756, -4.801, 6.101], [-12.411, 0.162, 7.158], [-9.308, 0.162, 7.158], [-6.205, 0.162, 7.158], [-3.102, 0.162, 7.158], [-9.308, -7.133, 7.158], [-4.653, -1.349, 7.527], [-7.756, 5.945, 7.527], [-13.962, -1.349, 7.527], [-10.859, -1.349, 7.527], [-7.756, -1.349, 7.527], [-6.205, -2.846, 7.847], [-9.308, 4.449, 7.847], [-6.205, 4.449, 7.847], [-12.41, -2.846, 7.847], [-9.308, -2.846, 7.847], [-10.86, 2.131, 8.99], [-7.757, 2.131, 8.99], [-4.654, 2.131, 8.99], [-10.86, -5.164, 8.99], [-7.757, -5.164, 8.99], [-12.411, 0.624, 9.308], [-9.308, 0.624, 9.308], [-6.206, 0.624, 9.308], [-3.103, 0.624, 9.308], [-9.308, -6.671, 9.308], [-4.656, -0.884, 9.624], [-1.553, -0.882, 9.622], [-13.963, -0.881, 9.622], [-10.86, -0.881, 9.62], [-7.757, -0.882, 9.622], [-6.193, -3.189, 10.783], [-9.31, 4.11, 10.782], [-6.205, 4.107, 10.765], [-12.41, -3.187, 10.758], [-9.297, -3.192, 10.766], [-10.852, 2.617, 11.14], [-7.753, 2.619, 11.119], [-4.653, 2.62, 11.115], [-10.857, -4.676, 11.117], [-7.751, -4.68, 11.12], [-12.407, 1.106, 11.429], [-9.304, 1.103, 11.423], [-6.202, 1.099, 11.416], [-3.104, 1.103, 11.41], [-9.306, -6.201, 11.424], [-4.65, -1.227, 12.62], [-7.744, 6.08, 12.583], [-13.956, -1.214, 12.586], [-10.854, -1.234, 12.559], [-7.728, -1.224, 12.58], [-6.194, -2.665, 12.956], [-9.298, 4.634, 12.944], [-6.198, 4.621, 12.913], [-12.406, -2.659, 12.91], [-9.287, -2.676, 12.914], [-10.849, 3.169, 13.245], [-7.758, 3.175, 13.2], [-4.632, 3.168, 13.195], [-10.868, -4.114, 13.191], [-7.725, -4.135, 13.208], [-15.452, -2.268, 15.476], [-20.097, -1.519, 15.954], [-21.967, -4.062, 15.989], [-15.48, 0.884, 14.542], [-21.732, 0.857, 14.504], [-24.824, 0.635, 14.448], [-24.891, -2.544, 15.583], [-18.551, 0.74, 14.411], [-18.162, -3.964, 16.01], [-27.903, 0.499, 14.546], [-18.69, 3.585, 15.901], [-14.619, -1.627, 18.717], [-17.943, -1.045, 18.523], [-19.789, -3.908, 18.818], [-21.844, -6.396, 18.372], [-19.074, 2.087, 18.667], [-21.558, -0.383, 18.598], [-23.474, -3.18, 18.79], [-15.84, 1.382, 17.77], [-22.526, 2.81, 18.673], [-24.697, 0.348, 17.741], [-26.692, -2.226, 18.693], [-12.512, -1.071, 21.502], [-15.897, -0.408, 21.502], [-17.872, -3.061, 21.502], [-19.846, -5.713, 21.502], [-17.308, 2.908, 21.502], [-19.282, 0.255, 21.502], [-21.257, -2.398, 21.502], [-23.231, -5.05, 21.502], [-20.693, 3.571, 21.502], [-22.667, 0.918, 21.502], [-24.642, -1.734, 21.502], [-16.085, -2.397, 24.362], [-19.47, -1.734, 24.362], [-21.445, -4.387, 24.362], [-14.111, 0.255, 24.362], [-20.881, 1.582, 24.362], [-22.855, -1.071, 24.362], [-24.83, -3.724, 24.362], [-17.496, 0.918, 24.362], [-18.06, -5.05, 24.362], [-26.24, -0.408, 24.362], [-18.906, 4.234, 24.362]]}, "work_of_adhesion_is_capped": "The calculated work to part is larger than the metal's own work of cohesion, so the work of adhesion is the latter. The work to part is the interface's, and a margin of under about 0.1 J/m² doesn't settle which would break first.", "notes_on_the_results": {"warnings": ["The first layer's atoms have moved sideways against one another by 1.1 Å in rms, so that layer has turned or rearranged under the rest of the film, and the results are for that structure. In PET-MAD this placing takes 1.95 J/m² to part, against a median of 1.89 for all 16.", "In every placing that PET-MAD tried, some atom left its layer, so this interface is not abrupt."]}, "run_times": ["search of a film's placings with PET-MAD (119 atoms): 86 s on 16 vCPUs (AMD EPYC).", "r²SCAN+rVV10 relaxation of a slab, 6 runs (44 to 119 atoms): 121 to 533 s each on 16 vCPUs (AMD EPYC, Intel Xeon)."]}